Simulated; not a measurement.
{"formula": "Th(CO3)2", "space_group": "C2/c", "property": "relaxed structure and formation energy", "method": {"name": "r²SCAN", "program": "our DFT code", "known_error": "On oxides and halides in our tests, it missed measured formation enthalpies by 0.07 eV per atom and volumes by 1% on average. Its competing phases and elements may have used any of our builds. Put on one zero, their energies agreed within 0.13 meV per atom in nine of ten, but about one magnetic run in fifty ended in another state."}, "notes": ["A learned potential took the relaxation's first steps, and DFT finished it. No distortion of lower symmetry was looked for, except any that an order of spins or orbitals brings, so the crystal may be unstable against one.", "The values with spin–orbit coupling rest on a further run, with no atom moved. All the others leave it out. In our tests on ThN and ThTe, the coupling raised the formation energy by 0.01 eV per atom in our DFT code, but by 0.06 and 0.03 in VASP.", "The hull is built from a list of measured and predicted phases of these elements, in the same method. Most of those were relaxed by a learned potential and then loosely by DFT, which in a few left the potential's cell as it was.", "In our tests the cohesive energies of Th to Cm missed by up to 1 eV per atom.", "A label such as O1 counts that element's sites, in the structure's order.", "The formation energy is relative to fcc Th, graphite and O₂ molecules.", "Our list of phases has no other structure of this formula, so none was compared.", "Thorium has no stable isotope, so this crystal is radioactive.", "The gap in r²SCAN is typically 20 to 30% too narrow, by our tests."], "values": {"formation_energy_eV_per_atom": -2.382, "energy_above_hull_meV_per_atom": 0, "cohesive_energy_eV_per_atom": 6.63, "band_gap_eV": 5.0, "gap_is_direct": false, "least_direct_gap_eV": 5.05, "density_g_per_cm3": 5.49, "volume_Å3_per_atom": 11.82, "magnetic_order": "none", "formation_energy_with_spin_orbit_eV_per_atom": -2.381, "band_gap_with_spin_orbit_eV": 5.0, "least_direct_gap_with_spin_orbit_eV": 5.05, "dimensions_of_bonding": 3, "is_polar": false, "nearest_neighbours_Å": {"C–O": 1.25, "Th–O": 2.39}, "neighbours": {"Th": "10 O at 2.39 to 2.60 Å", "C": "3 O (1 at 1.25 and 2 at 1.30 Å)", "O1": "1 C at 1.25 Å and 1 Th at 2.39 Å", "O2": "1 C at 1.30 Å and 2 Th at 2.54 and 2.57 Å", "O3": "1 C at 1.30 Å and 2 Th at 2.44 and 2.60 Å"}, "lowest_mixture_of_other_formulas": [{"formula": "CO2", "space_group": "Pa-3", "share_of_atoms": 0.667, "formation_energy_eV_per_atom": -1.365, "structure_is_from": "the Materials Project"}, {"formula": "ThO2", "space_group": "Fm-3m", "share_of_atoms": 0.333, "formation_energy_eV_per_atom": -4.194, "structure_is_from": "the Materials Project"}], "energy_above_that_mixture_meV_per_atom": -74}, "structure": {"cell": {"a": 10.187, "b": 7.463, "c": 6.897, "beta": 125.74}, "sites": [["Th", "4e", 0, 0.1852, 0.25], ["C", "8f", 0.2239, 0.4444, 0.1364], ["O", "8f", 0.1144, 0.3324, 0.0738], ["O", "8f", 0.1279, 0.0742, 0.6778], ["O", "8f", 0.199, 0.4117, 0.5143]], "relaxed_in": "r²SCAN", "before_relaxation": {"source": "a guess, made by putting other elements into another crystal's structure, and relaxing or resizing it with learned potentials", "space_group": "C2/c", "cell": {"a": 10.102, "b": 7.4, "c": 6.925, "beta": 125.74}, "sites": [["Th", "4e", 0, 0.1834, 0.25], ["C", "8f", 0.224, 0.4446, 0.1371], ["O", "8f", 0.1123, 0.3333, 0.0744], ["O", "8f", 0.1269, 0.0753, 0.6778], ["O", "8f", 0.2002, 0.4108, 0.5151]]}}, "notes_on_the_results": {"notes": ["Through its 10 O, Th shares edges with 4 Th and 2 C, and corners with 6 C. Through its 3 O, C shares an edge with 1 Th, and corners with 3 Th.", "The relaxed crystal is itself among the listed phases, one built by analogy with a form of AcC₂O₆.", "No moments survive from a start with parallel spins.", "The band gap is indirect, from a point near k = (0.76, 0, −0.47) to a point near k = (0.06, 0.79, −0.06). The least direct gap lies at a point near k = (0.89, 0, −0.56). Here k is in the reciprocal axes of the conventional cell."]}, "run_times": {"relaxation_and_ground_state": ["The learned potential PET-MAD, first guess at the structure, which DFT may not use (18 atoms): 12 s on 4 vCPUs (Intel Xeon).", "Our DFT code, r²SCAN single point, 2 runs (18 atoms): 7 s (32 k-points) and 12 s (45 k-points, spin-polarised) on 4 vCPUs (AMD EPYC).", "Our DFT code, r²SCAN single point (18 atoms, 192 k-points): 7 s on 16 vCPUs (AMD EPYC).", "Our DFT code, r²SCAN relaxation (18 atoms, 45 k-points, 7 steps): 11 s on 16 vCPUs (AMD EPYC).", "Our DFT code, r²SCAN single point with band energies (18 atoms, 45 k-points, bands at 99 k-points): 10 s on 16 vCPUs (AMD EPYC).", "Our DFT code, r²SCAN single point with band energies (18 atoms, 45 k-points, bands at 39 k-points): 9 s on 4 vCPUs (AMD EPYC).", "Our DFT code, r²SCAN+SOC single point with band energies (18 atoms, 32 k-points, bands at 15 k-points): 11 s on 16 vCPUs (AMD EPYC).", "Together these used 13 vCPU-minutes."]}}